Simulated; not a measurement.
{"step": "N2O* → NO* + N*", "covered_by": "CH2CHCHCH2*, 2 in the cell, or 2.0 a nm²", "face": "Ru(0001)", "about": "Part of a network of reactions for the thermal atomic layer deposition of Ru on itself. The slab was cut from the crystal at rev-vdW-DF2's lattice (a = 2.711, c = 4.276 Å), and is 6.4 Å thick, with its lowest 50% of atoms held. In rev-vdW-DF2's tests of this slab with Cl, CO and an adatom, a finer k-mesh than the energies' moved an energy of adsorption by up to 0.01 eV (0.5%), a wider cell (where the site was the same) by 0.01 eV (0.6%), and more held layers by 0.07 eV (3.3%), where the percentages are of those energies' mean size.", "method": "Plane-wave PAW DFT in our DFT code. rev-vdW-DF2 made the structures and vibrations, from starts that learned potentials proposed, and r²SCAN+rVV10, optB88-vdW and RPBE are single points on those structures. optB88-vdW is close kin to rev-vdW-DF2, so their agreement shows little. RPBE has no dispersion, so it binds large fragments too weakly, to the slab and to each other. A star marks what is adsorbed. Energies are electronic, with no zero-point energy unless they say so. PET-MAD ran with D3 dispersion. The slab is Ru64, with its lowest 32 atoms held, in a cell of 1.02 nm² by 22.5 Å, with a dipole correction. Its k-mesh is 2×2 shifted for structures and 3×3 shifted for energies, which are extrapolated from a Gaussian smearing of 0.2 eV. Each energy had a search for lower electronic states. rev-vdW-DF2's also tested for a magnet, and the other methods have spin only where it found one. In a bond or a structure the slab's atoms are marked (s) and the layer's (l), and z is from the slab's highest atom under the layer alone. Atoms count as bonded within 1.22 times the sum of their covalent radii plus 0.1 Å, and hollows of different stacking aren't told apart. Wavenumbers are with the slab held still, so by the reduced mass the stretch of a bond to one of its atoms is too low, by up to about half where that atom is much the lighter. The layer is held still too, so the stretch of a heavy atom's bond to one of its light atoms can be several times too low. The layer's copies are spectators, and whatever the equation names is added to them. Every structure has that same count, which stay whole on the slab but are arranged anew, and its energy is taken against the layer alone, as its own search arranged it, which needn't be the lowest way. What is added can squeeze the spectators into the rest of a small cell, which can cost more than on a wide face at this coverage. Only a metal atom that is added, bare or in a complex, may bond to spectators, and not if one of its ligands is their like. Any other bond to one counts as another species, and so as another step. Whether such a layer would form, or last at a process's temperature, isn't tested here. Each reactant and product is at its lowest found, in a cell of its own with the whole layer. But N2O* was sought by landing the free molecule, so a lower form may lie behind a barrier. A path may pass through such a form, and the values still count from the given one.", "the_layer_alone_in_rev-vdW-DF2": {"copies_by_their_bonds": {"C to 1 Ru (×2); C to 2 Ru; C to 3 Ru": 2}}, "search": "The learned potential PET-MAD began 18 scans and 40 guesses with the bonds half made, tried tops in 64 further arrangements of the spectators, and refined the lowest. DFT tried 3 of its lowest paths, and a lower one may exist. Moves between sites, of the spectators too, are taken to be faster than the step.", "known_errors": ["Against 15 barriers of small molecules on Ru, Rh, Ir and NiAl, derived from measurements (three are those of functionals that match molecular beams, one of them RPBE), the mean absolute error was 0.41 eV (46% of the mean size) in rev-vdW-DF2, 0.50 (55%) in r²SCAN+rVV10, 0.35 (39%) in optB88-vdW and 0.16 (18%) in RPBE. On average rev-vdW-DF2 put the 7 from the gas 0.56 eV (77%) too low, the 5 splittings on the surface 0.29 eV (31%) too low and the 3 recombinations 0.28 eV (22%) too high. In rev-vdW-DF2, 29 differences between them of over 0.2 eV (0.87 on average) were 58% off, and 86% had the right sign. So rev-vdW-DF2 missed our pass mark (0.2 eV and 25%, with differences under 50% off and 85% right in sign). RPBE met it. Trends between faces are barely tested. No measured case had a halogen, a precursor or a large ligand, or was on Mo or a silicide.", "That check is of clean faces. Among spectators only two values were checked, water's binding among O on Ru and CO's barrier to burning among O on Rh (with 0.44 of a layer, against the measured 0.5), and the mean absolute error was 0.18 eV (20% of the mean size) in rev-vdW-DF2, 0.33 (37%) in r²SCAN+rVV10, 0.18 (21%) in optB88-vdW and 0.27 (30%) in RPBE. These are too few for a pass.", "A lower arrangement may exist. A fragment that is no step's reactant has seldom had such a start.", "Of 161 random states and tops on covered faces, a search twice as long from another seed found one lower by over 0.1 eV for 29 (18%), by 1.12 eV at most, and only a higher one for 25. It found one for 1 of the 2 that had none.", "In 14 random cases with no spin in the narrower cells, VASP's r²SCAN+rVV10 gave the saddles' heights over their two ends within 0.008 eV of this program's on average (1.0% of their mean size), and 0.04 eV at worst."], "outcome": "The top is a saddle that was converged on DFT's forces, with a negative curvature along its mode. DFT relaxations from its two sides gave the structures before and after it. Those could stop at 0.05 eV/Å, so either may be a shelf and no true minimum.", "top_above_the_reactants_eV": {"covered": {"rev-vdW-DF2": 0.12, "r²SCAN+rVV10": 0.15, "optB88-vdW": 0.11, "RPBE": 0.11, "range": "0.04 eV, 33% of their mean size (0.04 eV without RPBE)"}}, "top_above_the_free_molecule_eV": {"covered": {"rev-vdW-DF2": -1.35, "r²SCAN+rVV10": -1.52, "optB88-vdW": -1.38, "RPBE": -0.25, "range": "1.27 eV, 113% of their mean size (0.17 eV without RPBE)", "signs": "agree"}, "clean": {"rev-vdW-DF2": -1.18, "r²SCAN+rVV10": -1.37, "optB88-vdW": -1.15, "RPBE": -0.15}}, "top_above_the_products_eV": {"covered": {"rev-vdW-DF2": 2.18, "r²SCAN+rVV10": 2.25, "optB88-vdW": 2.14, "RPBE": 2.12, "range": "0.13 eV, 6% of their mean size (0.11 eV without RPBE)"}, "clean": {"rev-vdW-DF2": 2.23, "r²SCAN+rVV10": 2.34, "optB88-vdW": 2.22, "RPBE": 2.25}}, "reaction_energy_eV": {"covered": {"rev-vdW-DF2": -2.06, "r²SCAN+rVV10": -2.09, "optB88-vdW": -2.03, "RPBE": -2.01, "range": "0.08 eV, 4% of their mean size (0.06 eV without RPBE)", "signs": "agree"}}, "rise_of_the_top_from_the_clean_face_eV": {"rev-vdW-DF2": -0.17, "r²SCAN+rVV10": -0.15, "optB88-vdW": -0.23, "RPBE": -0.1, "range": "0.13 eV, 80% of their mean size (0.08 eV without RPBE)", "signs": "agree"}, "entrance": "PET-MAD pressed the molecule through the layer onto the slab and lifted it off in several ways, and DFT relaxed only the highest point of the lowest one or two, with the height of its centre held and springs that keep its bonds from stretching far, which can raise it. A point whose layer then moved by over 0.8 Å is passed over, so the easiest way in may be lower. It lay 4.3 Å from the slab, and at -0.21 eV against the free molecule in rev-vdW-DF2. So no clear barrier over the gas was seen, but the potential may hide one further in.", "rates": {"about": "By transition-state theory, at kT/h over the highest in free energy of the top and the two sides, with no tunnelling, diffusion or count of equivalent paths. Where two fragments meet, a constant is per site, and is to be multiplied by both coverages. The adsorbate's atoms vibrate harmonically on a rigid slab, with imaginary modes and those under 50 cm⁻¹ raised to that, which understates the entropy of what is loosely bound. They leave out the layer's own vibrations and the entropy of its arrangements.", "°C": [200, 300, 400], "forward": {"rev-vdW-DF2_zero_point_change_to_the_top_eV": -0.02, "rev-vdW-DF2_prefactor_over_the_top_at_300_°C_per_s": "6.1e+12", "log10_rate_constant_per_s": {"rev-vdW-DF2": [11.7, 11.9, 12.1], "r²SCAN+rVV10": [11.4, 11.7, 11.9], "optB88-vdW": [11.8, 12.0, 12.1], "RPBE": [11.8, 12.0, 12.2], "range": [0.4, 0.3, 0.3], "range_without_RPBE": [0.4, 0.3, 0.2]}}, "backward": {"rev-vdW-DF2_zero_point_change_to_the_top_eV": -0.04, "rev-vdW-DF2_prefactor_over_the_top_at_300_°C_per_s": "5.1e+12", "log10_rate_constant_per_s": {"rev-vdW-DF2": [-10.1, -6.1, -3.3], "r²SCAN+rVV10": [-10.9, -6.7, -3.8], "optB88-vdW": [-9.8, -5.8, -3.0], "RPBE": [-9.5, -5.6, -2.9], "range": [1.4, 1.1, 0.9], "range_without_RPBE": [1.1, 0.9, 0.8]}}, "from_the_gas": {"about": "Of an ideal gas that is trapped at every collision, and then either leaves or takes this step, on 15 sites a nm². It assumes a free way to where the path begins, which may be a ready hole in the layer, so the real chance may be orders of magnitude lower.", "collisions_per_site_and_s_at_10_Pa": [12000.0, 11000.0, 10000.0], "log10_chance_per_collision_if_the_way_in_is_free": {"rev-vdW-DF2": [0.0, 0.0, 0.0], "r²SCAN+rVV10": [0.0, 0.0, 0.0], "optB88-vdW": [0.0, 0.0, 0.0], "RPBE": [-1.1, -1.6, -1.9], "range": [1.1, 1.6, 1.9], "range_without_RPBE": [0.0, 0.0, 0.0]}}}, "in_rev-vdW-DF2": {"apart": {"N2O*": "N to 3 Ru; N to 1 Ru; O to 1 Ru", "N*": "N to 3 Ru", "NO*": "N to 3 Ru"}, "along_the_path": {"before": {"eV_against_the_top_on_the_structures_mesh": -0.12, "parting_N1–N2_Å": 1.37, "bonded": "N to 3 Ru; N to 1 Ru; O to 1 Ru"}, "top": {"eV_against_the_top_on_the_structures_mesh": 0.0, "parting_N1–N2_Å": 1.67, "bonded": "N to 3 Ru; N to 1 Ru; O to 1 Ru"}, "after": {"eV_against_the_top_on_the_structures_mesh": -1.76, "parting_N1–N2_Å": 2.89, "bonded": "N to 3 Ru (×2)"}}, "at_the_top": {"bonds_to_the_slab_Å": {"N1–Ru(s)": [1.96, 2.01, 2.05], "N2–Ru(s)": [2.08], "O3–Ru(s)": [2.15]}, "own_bonds_Å": {"N1–N2": 1.67, "N2–O3": 1.3}, "bader_charge_e": -1.3, "bader_charges_e": {"N1": -0.73, "N2": 0.0, "O3": -0.58}, "work_function_eV": {"the_layer_alone": 3.98, "with_it": 4.29}, "wavenumbers_cm-1": "339i 183 217 333 396 468 503 617 1023", "to_the_nearest_spectators_Å": ["N2–H(l) 2.72", "O3–H(l) 2.94"], "structure_Å": "N1 0.00 0.00 1.17; N2 -0.44 1.41 1.95; O3 -1.74 1.49 1.99; Ru(s) -1.32 -0.81 -0.03; Ru(s) 1.47 -0.73 0.00; Ru(s) 0.10 1.65 -0.04; Ru(s) -2.56 1.60 0.01; H(l) 2.19 1.12 2.54; H(l) -1.20 4.39 2.00"}}, "run_times": ["a search for a fragment's layers with the learned potential PET-MAD (124 atoms): 1,649 s on 16 vCPUs (AMD EPYC).", "anneals by molecular dynamics, and relaxations with a learned potential, and not DFT (84 atoms): 85 s on one shared H100.", "relaxations with a learned potential, and not DFT (84 atoms): 1 s on one shared H100.", "rev-vdW-DF2 relaxation of a slab in our DFT code, 4 runs (84 atoms): 66 to 121 s each on 16 vCPUs (AMD EPYC).", "rev-vdW-DF2 single point on a slab in our DFT code, with a search for lower electronic states, 4 runs (84 to 87 atoms): 41 to 842 s each on 16 vCPUs (AMD EPYC, Intel Xeon).", "a search for a fragment's poses with the learned potential PET-MAD (67 atoms): 562 s on 16 vCPUs (AMD EPYC).", "a search for a step's saddles with the learned potential PET-MAD, 2 runs (67 to 87 atoms): 341 to 955 s each on 16 vCPUs (AMD EPYC).", "a search for a fragment's poses among spectators with the learned potential PET-MAD (87 atoms): 790 s on 16 vCPUs (AMD EPYC).", "rev-vdW-DF2 search for a saddle and its ends in our DFT code, with the learned potential PET-MAD choosing the steps (87 atoms): 846 s on 16 vCPUs (Intel Xeon).", "r²SCAN+rVV10 single point on a slab in our DFT code, with a search for lower electronic states, 2 runs (84 to 87 atoms): 250 to 284 s each on 16 vCPUs (Intel Xeon).", "optB88-vdW single point on a slab in our DFT code, with a search for lower electronic states, 2 runs (84 to 87 atoms): 76 to 83 s each on 16 vCPUs (AMD EPYC, Intel Xeon).", "RPBE single point on a slab in our DFT code, with a search for lower electronic states, 2 runs (84 to 87 atoms): 71 to 89 s each on 16 vCPUs (Intel Xeon).", "rev-vdW-DF2 force constants of an adsorbate by finite differences in our DFT code (87 atoms): 314 s on 16 vCPUs (AMD EPYC)."]}